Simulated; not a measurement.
{"formula": "Tl2NpI2Cl4", "space_group": "I4/mmm", "property": "Mössbauer parameters", "of": {"nucleus": "237Np"}, "method": {"name": "r²SCAN", "program": "dft", "known_error": "In our tests its isomer shifts missed 6 measured ones by 6 mm/s on average, of a range of 92."}, "notes": ["The parameters are for atoms at rest. They are calculated with harder PAW data than usual. Velocities are for the γ ray of 59.54 keV. They are calculated without the U, on the structure and in the magnetic order that r²SCAN+U gave. The coupling is eQVzz, for the ground level's tabulated quadrupole moment Q of +3886 mb (Stone, IAEA, INDC(NDS)-0833, 2021).", "The isomer shift is against NpAl₂, from the density at the nucleus by a straight line that is fitted to the measured shifts of 6 sites. So few sites, of which only one is in a metal, make the known error itself unsure. The one of Np(VI) was missed by 16 mm/s when it was left out of the fit. We haven't compared this nucleus's calculated couplings with measured ones.", "Spin–orbit coupling is left out, which can move the gradients at and beside Tl, Np and I. In our tests it moved some heavy elements' by next to nothing, and Bi's in Bi₂Se₃ by over half.", "The gradients are those of the magnetic state, whose order, uneven filling of the orbitals or slight distortion can give a site a gradient or an asymmetry that the structure's symmetry forbids.", "The remaining notes are on the crystal's structure and ground state.", "The ground state's moments on neptunium are the spins alone, without the orbital moments that spin–orbit coupling brings. The real moments on neptunium, and their order, may be quite different, or they may vanish.", "r²SCAN+U can choose the wrong magnetic order, or give one to a crystal that really has none."], "caution": "The crystal's structure or ground state is in some doubt; see the notes after the results.", "structure": {"cell": {"a": 7.347, "c": 11.723}, "sites": [["Tl", "4d", 0, 0.5, 0.25], ["Np", "2a", 0, 0, 0], ["I", "4e", 0, 0, 0.2601], ["Cl", "8h", 0.2478, 0.2478, 0]], "relaxed_in": "r²SCAN+U (U = 1 eV on Np)", "starting_structure": "a calculated one from the Alexandria database"}, "values": {"sites": {"Np": {"isomer_shift_mm_per_s": -4, "quadrupole_coupling_mm_per_s": null}}}, "ground_state": {"method": "r²SCAN+U", "program": "dft", "energy_above_hull_meV_per_atom": 78, "magnetic_order": "antiferromagnetic"}, "notes_on_the_results": {"notes": ["At Np the calculation gives a quadrupole coupling eQVzz of +66.42 mm/s, from Vzz = +33.9 along c and η = 0, with Vzz in 10²¹ V/m².", "No quadrupole coupling is given as a value, since the f shell may be partly filled, and this calculation can't be relied on for which of its orbitals are filled.", "No hyperfine field is given, since at Np it usually comes mostly from the 5f electrons' orbital moment, which needs spin–orbit coupling.", "The remaining notes are on the crystal's structure and ground state.", "The spins lie 7.3 Å or more apart and hardly couple, so they would be paramagnetic at all but the lowest temperatures.", "The electrons with a U may settle in several states, and this is the lowest that a search found in this cell."]}, "run_times": {"this_property": ["r²SCAN single point (18 atoms, 18 k-points, spin-polarised): 85 s on 4 vCPUs (Intel Xeon).", "r²SCAN single point (18 atoms, 64 k-points, spin-polarised): 54 s on 16 vCPUs (Intel Xeon).", "r²SCAN single point with electric field gradients (18 atoms, 64 k-points, spin-polarised, 800 eV cutoff): 2.0 min on 16 vCPUs (Intel Xeon).", "Together these used 52 vCPU-minutes."]}}